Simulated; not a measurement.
{"formula": "Pt6CuSb", "space_group": "P4/mmm", "property": "Bader charges", "method": {"name": "r²SCAN, with Bader's analysis of the density", "program": "our DFT code", "known_error": "In our tests on over 100 crystals, our DFT code's and VASP's mean charges of an element differed by 0.01 e in the median, and by about 0.3 e at most, in perchlorates, where our DFT code's match a calculation with all the electrons."}, "notes": ["Sites are numbered by element in the order of the structure's list, and are given only where an element's atoms differ by 0.05 e or more.", "A Bader charge is not an oxidation state: in a salt it's usually smaller, and in an alloy it also counts how the atoms share the space.", "Our own script averages the atoms' charges, and gives any maximum of the density on a bond between two like atoms of a non-metal or metalloid to those atoms.", "Electrons between the atoms, as in an electride, count as an atom's unless the density has a maximum there.", "The values leave out spin–orbit coupling."], "structure": {"cell": {"a": 3.942, "c": 7.978}, "sites": [["Pt", "1a", 0, 0, 0], ["Pt", "1b", 0, 0, 0.5], ["Pt", "4i", 0, 0.5, 0.2373], ["Cu", "1c", 0.5, 0.5, 0], ["Sb", "1d", 0.5, 0.5, 0.5]], "relaxed_in": "r²SCAN", "starting_structure": "a calculated one from the Alexandria database"}, "values": {"mean_charges_e": {"Pt": -0.26, "Cu": 0.48, "Sb": 1.07}, "charges_of_unlike_sites_e": {"Pt1": -0.12, "Pt2": -0.42, "Pt3": -0.25}, "mean_basin_volumes_Å3": {"Pt": 16.5, "Cu": 10.1, "Sb": 14.8}}, "ground_state": {"method": "r²SCAN", "program": "our DFT code", "energy_above_hull_meV_per_atom": 41, "magnetic_order": "none"}, "run_times": {"this_property": ["Our DFT code, r²SCAN single point with Bader charges (8 atoms, 810 k-points): 27 s on 4 vCPUs (Intel Xeon)."]}}